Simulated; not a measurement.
{"formula": "Ti3CuGa3", "space_group": "C2/m", "property": "magnetic ground state among collinear orders", "method": {"name": "r²SCAN", "program": "dft", "known_error": "On metals with no moment on V to Ni or in an f shell in our tests, it told rightly whether a magnet has a net moment or is an antiferromagnet in 4 of 7, gave moments to 7 of 18 that have no magnetic order, and made weak magnets' moments several times too large. Its competing phases and elements may have used any of our builds. Put on one zero, their energies agreed within 0.13 meV per atom in nine of ten, but about one magnetic run in fifty ended in another state."}, "notes": ["The moments are spins alone, and a site's is that within a sphere whose radius is about 0.4 of its atom's shortest bond.", "A label such as Ti1 counts that element's sites, in the structure's order."], "caution": "Some of these results are doubtful; see the notes after them.", "values": {"magnetic_order": "antiferromagnetic", "kind_of_order_is_decided_in_this_method": true, "net_moment_μB_per_formula_unit": 0.0, "site_moments_μB": {"Ti1": [0.1, -0.1], "Ti2": [0.18, -0.18], "Ti3": [0.51, -0.51]}, "list_of_orders": [{"order": "the ground state's order (spins opposed in all of the Ti3–Ti3 pairs at 3.11 Å, half at 6.95 Å and none at 6.97 Å)", "energy_meV_per_magnetic_atom": -7.7}, {"order": "spins opposed in half of the Ti1–Ti3 pairs at 2.96 Å, all of the Ti3–Ti3 pairs at 3.11 Å, half at 6.95 Å and all at 6.97 Å", "energy_meV_per_magnetic_atom": -6.1}, {"order": "spins opposed in all of the Ti3–Ti3 pairs at 3.11 Å, half at 6.95 Å and all at 6.97 Å", "energy_meV_per_magnetic_atom": -5.5}, {"order": "no moments", "energy_meV_per_magnetic_atom": 0}]}, "structure": {"cell": {"a": 10.31, "b": 3.11, "c": 14.071, "beta": 107.65}, "sites": [["Ti", "4i", 0.0188, 0, 0.137], ["Ti", "4i", 0.1365, 0, 0.4266], ["Ti", "4i", 0.2573, 0, 0.7281], ["Cu", "4i", 0.2909, 0, 0.1311], ["Ga", "4i", 0.3657, 0, 0.9783], ["Ga", "4i", 0.3937, 0, 0.4253], ["Ga", "4i", 0.4833, 0, 0.2793]], "relaxed_in": "r²SCAN", "starting_structure": "a calculated one from the Alexandria database"}, "ground_state": {"method": "r²SCAN", "program": "dft", "energy_above_hull_meV_per_atom": 66}, "notes_on_the_results": {"notes": ["By their coarse meshes of k-points, the list's energies can be several meV off.", "Spins are opposed in all of the Ti3–Ti3 pairs at 3.11 Å. The spins form (110) layers 1.5 Å apart, two up and two down. Only some starts reach its moments, and DFT often gives such a metal moments that the real one lacks, so this one's may not be real.", "This is the lowest state found from 13 collinear starts. The list's distances and energies, per magnetic atom, are from rougher runs with fewer k-points, on the structure relaxed from parallel spins. With the two compared states relaxed and with the full k-points, this state lies 8.5 meV per magnetic atom below the state without moments. The atoms that count as magnetic here are 1/3 of the Ti."]}}